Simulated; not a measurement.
{"formula": "Ba3ScIrO6", "space_group": "R-3c", "property": "electronic permittivity and Born charges", "method": {"name": "HSE06 perturbation theory, with the ions held, on the structure from r²SCAN", "program": "dft", "known_error": "In our tests of HSE06 on 19 crystals without moments, the electronic permittivity was typically 2% from the measured one, and at worst 35% too low."}, "notes": ["The indices and the reflectance, at normal incidence, hold well below the gap and above the vibrations, and the polarisability is by Clausius and Mossotti's relation. A single permittivity is a mean over directions, and the single index and the reflectance follow from the mean electronic permittivity. The principal indices are listed lowest first, and the birefringence is their spread.", "Tensors have x along a and y in the plane of a and b, and a Born tensor is that of the atom at its site's listed position, with a row for each direction of the field.", "The structure's stability wasn't tested in HSE06.", "The values leave out spin–orbit coupling.", "The remaining notes are on the crystal's structure and ground state.", "In our tests on compounds of Rh, Ir, Pd, Pt or Au with oxygen or a halogen, the gap in r²SCAN was typically 30 to 50% narrower than HSE06's, which may itself be too wide.", "With spin–orbit coupling a gap in r²SCAN is usually too narrow, so it needn't be nearer the real one than the gap without."], "values": {"electronic_permittivity": 4.49, "refractive_index": 2.12, "principal_refractive_indices": [2.069, 2.069, 2.217], "birefringence": 0.148, "reflectance_below_the_gap": 0.129, "electronic_polarisability_Å3_per_formula_unit": 21.8, "electronic_permittivity_tensor": [[4.28, 0, 0], [0, 4.28, 0], [0, 0, 4.92]], "born_charges_e": [{"site": "Ba", "mean": 2.93, "tensor": [[3.08, 0, 0], [0, 3.26, 0.35], [0, 0.29, 2.45]]}, {"site": "Sc", "mean": 3.47, "tensor": [[2.19, 0, 0], [0, 2.19, 0], [0, 0, 6.03]]}, {"site": "Ir", "mean": 1.05, "tensor": [[0.76, 0.01, 0], [-0.01, 0.76, 0], [0, 0, 1.62]]}, {"site": "O", "mean": -2.22, "tensor": [[-1.78, 0.45, -0.18], [0.38, -2.37, 0.35], [-0.23, 0.42, -2.5]]}]}, "structure": {"cell": {"a": 10.187, "c": 11.353}, "sites": [["Ba", "18e", 0.3679, 0, 0.25], ["Sc", "6a", 0, 0, 0.25], ["Ir", "6b", 0, 0, 0], ["O", "36f", 0.0181, 0.1633, 0.3789]], "relaxed_in": "r²SCAN", "starting_structure": "a guess, made by putting other elements into another crystal's structure, and relaxing or resizing it with learned potentials"}, "ground_state": {"method": "r²SCAN", "program": "dft", "energy_above_hull_meV_per_atom": 0, "magnetic_order": "none"}, "run_times": {"this_property": ["HSE06 single point (22 atoms, 3×3×3 k-mesh): 36 s on 16 vCPUs (Intel Xeon).", "HSE06 DFPT permittivity and Born charges with their ground state (22 atoms, 3×3×3 k-mesh, further k-points of its own for the field's response): 73 s on 32 vCPUs (AMD EPYC).", "Together these used 49 vCPU-minutes."]}}